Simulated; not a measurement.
{"formula": "TlMo3Se3", "space_group": "P6_3/m", "property": "plasma frequency and Fermi velocity", "method": {"name": "r²SCAN", "program": "The DFT code and BoltzTraP2 26.3.1", "known_error": "In our tests on 28 metals, its plasma frequencies missed the measured ones by 13% in the median and were mostly too high, most of all in the magnets Fe and FeSn, at 1.7 and 2.6 times the measured."}, "caution": "Some of these results are doubtful; see the notes after them.", "structure": {"cell": {"a": 9.14, "c": 4.492}, "sites": [["Tl", "2c", "1/3", "2/3", 0.25], ["Mo", "6h", 0.0313, 0.1799, 0.25], ["Se", "6h", 0.3598, 0.2957, 0.25]], "relaxed_in": "r²SCAN", "starting_structure": "a calculated one from the Materials Project"}, "values": {"plasma_frequency_eV": null, "rms_fermi_velocity_1e5_m_per_s": null, "resistivity_times_mean_free_path_1e-16_ohm_m2": null}, "ground_state": {"method": "r²SCAN", "program": "dft", "energy_above_hull_meV_per_atom": 0, "magnetic_order": "none"}, "notes_on_the_results": {"notes": ["BoltzTraP2 interpolated the bands from 11802 irreducible k-points. The sums over the Fermi surface are at 300 K, without spin–orbit coupling. The plasma frequency is Drude's, unscreened. All electrons are taken to have one mean free path λ, which isn't calculated. Correlations that make electrons heavier are left out. The figures below failed a check, so they are only a guide, and aren't given as values.", "The plasma frequency is 0.15 eV in the ab plane and 3.11 along c, with a root mean square of 1.80. The root-mean-square velocity is 8.40 × 10⁵ m/s. On their own k-mesh, these sums have 0.041 states per eV and atom at the Fermi level.", "The resistivity times λ is 16000 × 10⁻¹⁶ Ω m² in the ab plane and 45.6 along c, with a harmonic mean of 136. A product of over 999 isn't given as a value, since it is only rough, and the k-mesh's noise can make it far too low.", "With under 0.02 states per eV and atom at the Fermi level the sums are unsure, since the k-meshes may miss or misjudge such small pockets of carriers.", "These figures aren't quite converged: between the two densest k-meshes that were used, the lowest, the middle and the highest plasma frequency differ by 0.01, 0.01 and 0.10 eV, and their root mean square by 3%.", "A plasma frequency under 0.2 eV may be mostly the k-mesh's noise.", "The remaining notes are on the crystal's structure and ground state.", "The ground state's bands, in r²SCAN, touch or overlap only slightly, and that functional can close a real gap."]}, "run_times": {"this_property": ["r²SCAN single point with band energies (14 atoms, 112 k-points, bands at 30 k-points): 20 s on 4 vCPUs (AMD EPYC).", "r²SCAN single point with band energies, 24 runs (14 atoms, 112 k-points): from 15 s (bands at 96 k-points) to 2.4 min (bands at 1,311 k-points) on 16 vCPUs (AMD EPYC), summing to 26 min.", "BoltzTraP2, band interpolation and Boltzmann transport, 5 runs (14 atoms, 3 bands): from 2 s (30 irreducible k-points) to 12 s (1,428 irreducible k-points) on 4 vCPUs (Intel Xeon), summing to 21 s.", "BoltzTraP2, band interpolation and Boltzmann transport, 2 runs (14 atoms, 3 bands): 80 s (4,230 irreducible k-points) and 11 min (11,802 irreducible k-points) on 32 vCPUs (AMD EPYC).", "Together these used 13 vCPU-hours."]}}